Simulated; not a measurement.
{"property": "XPS core-level shifts at a defect", "host": "α-quartz SiO₂", "formula": "SiO2", "space_group": "P3_221", "defect": "S on a site of O next to an interstitial Na", "symbol": "S_O–Na_i(-1)", "charge": -1, "series": ["Core-level shifts of Na in α-quartz SiO₂", "Core-level shifts of S in α-quartz SiO₂", "Core-level shifts of the host's atoms around a guest on a site of O next to an interstitial Na in α-quartz SiO₂"], "method": "Every value is calculated by DFT, and not measured, in the plane-wave PAW program VASP 6.6.1. The cell has 144 sites, on a lattice from r²SCAN in our DFT code, with one mean-value k-point, a cutoff of 410 eV, a finer grid for the density than usual and the PAW files Na_pv, O, S_GW and Si_GW. The start is the lowest state of this charge in an earlier search of many sites, shapes and spins, in r²SCAN and HSE06. Its relaxation is in the meta-GGA r²SCAN, as a closed shell. That state's bonds, charges and core levels are used to choose at most three atoms, within 5.5 Å of the defect. On that structure, r²SCAN, the screened hybrid HSE06 and the GGA PBEsol give each one's binding energy as the difference of two total energies (ΔSCF), without and with a whole core hole. Its electron leaves the cell, the valence electrons relax, and the atoms and the other core electrons are held. The hole has no spin, and there is no spin–orbit coupling. Such an energy holds a constant of the PAW file, so only its shift is given, from a reference in the same supercell. Our own code aligns each cell with the perfect one by its far atoms' core levels, and takes out the potential of a charged defect's images, as Kumagai and Oba's point charges (Phys. Rev. B 89, 195205) in the crystal's calculated static permittivity. Bader charges are from critic2, with the smooth valence density summed in the whole density's basins, so they can differ from all-electron ones. The warm-ups start from neutral atoms' density, which in a charged cell draws a harmless warning from VASP's mixer (BRMIX).", "definitions": "A positive shift is to a higher binding energy. It's that between two peaks of one sample, with one Fermi level, in the limit of few defects. A defect that moves the Fermi level also moves all the peaks together, which isn't counted. A charged defect's own potential is counted, with no screening by free carriers or by a nearby defect of the other sign. The initial-state part is from the Kohn–Sham core level in the ground state, and the screening part is the rest, which is negative where the electrons screen the hole better than at the reference. The final state is the one that an SCF with a closed shell reached, and there are no satellites, widths or intensities. Few atoms lie beside a dilute defect, so a shift doesn't show that its peak could be seen. A small v is a vacancy.", "lab_check": "This method missed its lab check, whose mark was a mean miss of 25%. On 36 shifts of a host's atom with one or two known bonds changed, r²SCAN's mean miss was 0.63 eV, or 56% of the measured shifts' mean size (59% in HSE06 and 52% in PBEsol). Of the 34 that were measured at 0.3 eV or more, it gave 33 the right sign and 1 almost no shift, but it gave the smaller shift of Si–H in silicon the wrong sign. All are lines of O, C, Si, Ge or As, so no metal's line was checked, and none was measured at a lone defect in a bulk crystal. They are of the same bond at a surface, at an interface or in a film, where its strain, screening and charge differ. Our shift was too large in 13 of the 14 where our defect was charged (mostly O–H), and too small in 15 of the 22 where it was neutral. On 6 shifts between two forms of a guest, mostly in heavily doped or implanted samples, r²SCAN's mean miss was 2.55 eV (89%), with every sign right. Most of that miss is from two shifts in SiO₂ between forms of opposite charge, which it made about 2.5 times too large.", "known_error": "In our tests in r²SCAN, a cell about twice as large moved 35 shifts at 16 charged defects by a mean 0.02 eV (1.5% of their mean size) and at most 0.08, and 12 shifts at 6 neutral ones by a mean 0.04 eV (6%) and at most 0.15, at a deep defect in silicon. A cutoff of 600 eV with harder PAW files for the light elements moved 20 shifts by a mean 0.01 eV (0.7%). Like atoms' core levels in the perfect cells differ by up to 0.04 eV, and mostly by under 0.01, so a shift of under 0.1 eV means little. Searching 61 defects again, with three times the random moves, found a lower state at 7 of their 183 stable charges (4%).", "notes": ["In our tests on a few gas molecules, the frozen core of this PAW file for S made S 2p shifts about 6% larger than all-electron ΔSCF's in PySCF.", "In our tests on a few gas molecules, the frozen core of this PAW file for Si made Si 2p shifts about 10% larger than all-electron ΔSCF's in PySCF with bonds to F or Cl, and about 20% with bonds to O."], "lines": [{"line": "Na 1s", "atom": "Na2", "which": "the defect's own Na", "neighbours_in_r²SCAN": "7 O at 2.29 to 2.96 Å, 1 S at 2.54 Å and 2 Si at 2.94 to 2.96 Å", "Bader_charge_in_r²SCAN_e": 0.87, "against": "the line of Na_i(+1) in the same crystal", "shift_eV": {"r²SCAN": -2.18, "HSE06": -2.21, "PBEsol": -2.18}, "agreement_between_methods": "The three methods agree on the sign. They span 0.03 eV, or 1% of their mean size.", "parts_in_r²SCAN_eV": {"initial_state": -1.92, "screening": -0.26}, "alignment_and_images_included_in_r²SCAN_eV": -1.32, "reference_sites_in_r²SCAN": [{"neighbours": "6 O at 2.17 to 2.47 Å and 2 Si at 2.80 to 2.81 Å", "Bader_charge_e": 0.87}]}, {"line": "S 2p", "atom": "S3", "which": "the defect's own S", "neighbours_in_r²SCAN": "1 Si at 1.99 Å and 1 Na at 2.54 Å", "Bader_charge_in_r²SCAN_e": -1.41, "against": "the line of S_O(0) in the same crystal", "shift_eV": {"r²SCAN": -2.84, "HSE06": -2.88, "PBEsol": -2.72}, "agreement_between_methods": "The three methods agree on the sign. They span 0.16 eV, or 6% of their mean size.", "parts_in_r²SCAN_eV": {"initial_state": -2.73, "screening": -0.11}, "alignment_and_images_included_in_r²SCAN_eV": -0.6, "reference_sites_in_r²SCAN": [{"neighbours": "2 Si at 2.07 to 2.08 Å", "Bader_charge_e": -1.41}]}, {"line": "Si 2p", "atom": "Si1", "which": "part of the defect itself, on no site of Si's own or sharing one", "neighbours_in_r²SCAN": "3 O at 1.63 to 1.69 Å and 1 Si at 2.44 Å", "Bader_charge_in_r²SCAN_e": 1.95, "against": "the line of Si in the perfect crystal", "shift_eV": {"r²SCAN": -2.32, "HSE06": -2.27, "PBEsol": -2.15}, "agreement_between_methods": "The three methods agree on the sign. They span 0.17 eV, or 8% of their mean size.", "parts_in_r²SCAN_eV": {"initial_state": -1.74, "screening": -0.58}, "alignment_and_images_included_in_r²SCAN_eV": -0.52, "reference_sites_in_r²SCAN": [{"neighbours": "4 O at 1.61 to 1.62 Å", "Bader_charge_e": 3.26}]}], "structure_in_r²SCAN": {"shape": "One Si lies between the sites, with 3 O at 1.63 to 1.69 Å and 1 Si at 2.44 Å. One Na lies between the sites, with 7 O at 2.29 to 2.96 Å, 1 S at 2.54 Å and 2 Si at 2.94 to 2.96 Å. One S lies 0.62 Å from a 2-fold site of O, with 1 Si at 1.99 Å and 1 Na at 2.54 Å. A 4-fold site of Si is empty, 1.69 Å from the Si, 2.10 Å from the Na and 1.92 Å from the S.", "largest_force_eV_per_Å": 0.03, "nearest_and_most_shifted_atoms": {"columns": "atom, x, y and z (Å from the defect's middle), Bader charge (e), and initial-state shift (eV; Na 1s, O 1s, S 2p and Si 2p) from its own site in the perfect crystal, or for one of the defect's own atoms from its reference", "rows": ["Si1 0.237 -1.849 -0.745 +1.95 -1.74", "Na2 -0.117 1.443 -0.899 +0.87 -1.92", "S3 -0.302 0.787 1.546 -1.41 -2.73", "O4 -0.299 -2.023 0.783 -1.64 -1.33", "O5 1.627 -0.934 -0.676 -1.64 -0.90", "O6 -0.789 -0.683 -1.422 -1.65 -0.72", "Si7 1.212 1.997 1.980 +3.11 -1.57", "O8 -0.856 3.701 -0.583 -1.64 -0.06", "Si9 0.147 -4.081 -1.722 +3.03 -1.10", "O10 0.239 3.017 -2.781 -1.64 -0.03", "O11 1.962 1.188 -2.272 -1.64 -0.15", "O12 -2.479 1.139 -2.255 -1.64 -0.20", "O13 2.052 2.497 0.638 -1.64 -0.92", "O14 -1.014 -3.439 -2.773 -1.64 -1.66", "O15 1.770 -4.282 -1.217 -1.64 -1.54", "Si16 0.186 4.249 -1.711 +3.25 -0.15", "O17 0.754 3.398 2.671 -1.65 -1.17", "O18 -0.781 -4.792 -0.516 -1.62 -1.23", "O19 0.325 -5.386 -2.814 -1.62 -1.80"]}, "references": {"Na_i(+1)": "One Na lies between the sites, with 6 O at 2.17 to 2.47 Å and 2 Si at 2.80 to 2.81 Å.", "S_O(0)": "One S lies 0.62 Å from a 2-fold site of O, with 2 Si at 2.07 to 2.08 Å."}, "primitive_cell_Å": ["4.9192 0.0000 0.0000", "-2.4596 4.2602 0.0000", "0.0000 0.0000 5.4160"], "supercell_matrix": [[-2, 1, 0], [-2, -3, 0], [2, 1, 2]], "nearest_image_Å": 13}, "run_times": ["r²SCAN relaxation in VASP, with core levels and a triplet's single point, 3 runs (144 to 145 atoms): 633 to 1,852 s each on 16 vCPUs (AMD EPYC).", "r²SCAN relaxation of the perfect cell in VASP, with core levels (144 atoms): 308 s on 16 vCPUs (AMD EPYC).", "r²SCAN single point in VASP, and its Bader charges in critic2, 4 runs (144 to 145 atoms): 333 to 456 s each on 16 vCPUs (AMD EPYC).", "r²SCAN single points without a core hole and with each, in VASP, from a semilocal warm-up, 5 runs (144 to 145 atoms): 286 to 832 s each on 16 vCPUs (AMD EPYC).", "HSE06 single point without a core hole, in VASP, from a semilocal warm-up, 4 runs (144 to 145 atoms): 593 to 945 s each on 16 vCPUs (AMD EPYC, Intel Xeon).", "HSE06 single point with a core hole, in VASP, from a semilocal warm-up, 7 runs (144 to 145 atoms): 513 to 1,145 s each on 16 vCPUs (AMD EPYC).", "PBEsol single points without a core hole and with each, in VASP, from a semilocal warm-up, 5 runs (144 to 145 atoms): 142 to 298 s each on 16 vCPUs (AMD EPYC).", "PBEsol single point without a core hole, in VASP, from a semilocal warm-up (144 atoms): 79 s on 16 vCPUs (Intel Xeon)."]}